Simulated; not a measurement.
{"material": "amorphous Sn₄₂Mg₃₀Zr₂₀Zn₈ oxide", "nominal_atomic_percent": {"Mg": 11.45, "O": 61.83, "Sn": 16.03, "Zn": 3.05, "Zr": 7.63}, "how_its_cells_were_made": "The learned potential PET-MAD-S 1.6 cooled 6 melts of about 100 atoms (starting temperature 3300 to 3700 K) at 72 to 240 K/ps, with its pressure corrected to DFT's, to 45% of their starting temperature, and then to 300 K in a few ps. VASP, in r²SCAN+rVV10 without spin, then relaxed each glass's atoms and volume at 0 K. Springs kept the hot anions from pairing. So fast a quench leaves more disorder than a real glass has, and the composition may really crystallise or unmix.", "cells": 6, "density": {"method": "The volume that VASP's r²SCAN+rVV10 gave after the learned potential's quench.", "known_error": "It was 4% from the measured density (root mean square) in 45 oxide glasses and dense films.", "g_per_cm3": 5.46}, "thermal_conductivity": {"method": "Calculated by the harmonic theory of Allen and Feldman, in r²SCAN+rVV10 without spin, by our plane-wave PAW DFT code. That relaxed each cell's atoms again at its volume, to 0.003 eV/Å, and found its force constants by perturbation theory, at 500 eV and Γ. They were interpolated to 4×4×4 wavevectors, with the long-ranged forces of the Born charges. A mode's diffusivity sums its couplings to the others by the heat flux, and we gave that sum's delta function a Gaussian's standard deviation of 1.1 to 1.2 meV, which is four spacings of the lower half of the modes. The modes have Bose–Einstein statistics, and the structure is frozen at every temperature. Anharmonicity, the long free paths of sound waves, any electrons' heat and a film's interfaces are left out.", "known_error": "It usually reads low, and it failed its check on films. For about 55 bulk oxide glasses at room temperature, it gave a median 0.8 of the measured value, and 0.65 to 1.1 for eight in ten. About a quarter of those were measured as diffusivities, which we multiplied by our own heat capacities. For 19 oxide and nitride films the median was 0.8 too, but that range was 0.5 to 1.6, and it predicted the changes between one laboratory's films no better than assuming none. In–Zn and In–Ga–Zn oxides read 0.45 to 0.75, and no oxide of Hf or Zr could be checked. Other temperatures are nearly unchecked, and the cold values can be much lower still, as Si₃N₄'s was at 100 K.", "numerical_tests": "In tests on three to fourteen oxide cells each, other k-points, a higher cutoff or HSE06 moved the value at 300 K by under 2%. Twice the atoms moved Al₂O₃'s by 2%, and SiO₂'s by −1 ± 8%. VASP's force constants, with our own sum, agreed within 3% in two cells.", "at_300_k_w_per_m_k": 0.887, "its_standard_error_over_the_cells": 0.009, "by_cell_at_300_k_w_per_m_k": {"1": 0.876, "2": 0.884, "3": 0.902, "4": 0.894, "5": 0.849, "6": 0.915}, "thermal_diffusivity_at_300_k_mm2_per_s": 0.35, "by_temperature_w_per_m_k": {"100 K": 0.436, "150 K": 0.612, "200 K": 0.738, "250 K": 0.825, "300 K": 0.887, "400 K": 0.961, "500 K": 1.0, "600 K": 1.03}}, "minimum_thermal_conductivity": {"method": "Cahill and Pohl's formula, for comparison, with the speeds of sound from Voigt's averages of VASP's r²SCAN+rVV10 elastic constants. For those a learned potential proposed how the ions follow a strain.", "known_error": "For about 75 oxides and nitrides, the value at 300 K was a median 1.0 times the measured one, and 0.7 to 1.6 for eight in ten. Such cells' Young's moduli average about a fifth under the measured ones, so the speeds are probably a tenth low.", "longitudinal_and_transverse_speeds_km_per_s": [5.73, 2.97], "at_300_k_w_per_m_k": 1.0, "at_high_temperature_w_per_m_k": 1.2}, "thermodynamics": {"method": "Our harmonic sums over the same r²SCAN+rVV10 modes of our DFT code, at constant volume.", "known_error": "They weren't checked against measurements. They leave out anharmonicity, expansion, the glass transition and the configurational entropy.", "heat_capacity_j_per_g_k": {"100 K": 0.18, "150 K": 0.282, "200 K": 0.362, "250 K": 0.421, "300 K": 0.464, "400 K": 0.518, "500 K": 0.549, "600 K": 0.567}, "vibrational_entropy_at_300_k_j_per_k_and_mole_of_atoms": 18.9, "zero_point_energy_mev_per_atom": 68.5}, "vibrations": {"method": "Our sums over the same harmonic r²SCAN+rVV10 modes and Allen–Feldman diffusivities of our DFT code, with the cells pooled. A participation ratio is 1 where all atoms share a mode's energy equally.", "known_error": "They weren't checked against measurements. In four cells of various glasses, VASP's wavenumbers agreed within about 5 cm⁻¹ (root mean square). So small a cell describes the lowest band poorly, and overstates a localised mode's participation ratio.", "columns": ["per cent of the modes", "their mean diffusivity in mm²/s", "per cent of the conductivity at 300 K", "their mean participation ratio at Γ", "per cent of the infrared intensity at Γ, by the Born charges of every cell"], "by_wavenumber_per_cm": {"0 to 50": [1.0, 1.189, 4.7, 0.1, 0.1], "50 to 100": [5.9, 0.569, 12.6, 0.24, 0.9], "100 to 150": [9.0, 0.45, 14.8, 0.3, 1.8], "150 to 200": [9.1, 0.397, 12.9, 0.37, 3.3], "200 to 250": [8.9, 0.37, 11.3, 0.4, 6.5], "250 to 300": [8.3, 0.329, 9.0, 0.4, 8.7], "300 to 350": [7.9, 0.299, 7.3, 0.4, 9.8], "350 to 400": [7.6, 0.265, 5.8, 0.36, 12.0], "400 to 450": [7.5, 0.265, 5.4, 0.35, 13.2], "450 to 500": [6.8, 0.264, 4.5, 0.33, 12.7], "500 to 550": [6.3, 0.261, 3.8, 0.3, 9.9], "550 to 600": [6.0, 0.24, 3.0, 0.27, 7.9], "600 to 650": [4.9, 0.23, 2.1, 0.24, 5.1], "650 to 700": [4.7, 0.202, 1.6, 0.2, 3.6], "700 to 750": [3.7, 0.166, 0.9, 0.13, 2.4], "750 to 800": [1.7, 0.104, 0.2, 0.07, 1.4], "800 to 850": [0.5, 0.033, 0.0, 0.03, 0.4], "850 to 900": [0.1, 0.044, 0.0, 0.02, 0.3], "900 to 950": [0.1, 0.03, 0.0, null, 0.0]}}, "dielectric_response": {"method": "Perturbation theory in r²SCAN+rVV10 by our DFT code, on a shifted 2×2×2 mesh, with the ions' part from the harmonic modes at Γ. One soft mode can dominate that part in a cell, so these are medians over every cell.", "known_error": "These weren't themselves checked against measurements. In 356 oxide cells both constants were a median 2% above those of a method in VASP, whose static constant erred by about 25% against measured oxides. That one was 1.6 to 1.8 times too high for five of nine films with much La or Zr, and only 0.4 to 0.6 of the four highest measured constants, those of Nb₂O₅, SrTa₂O₆, LaLuO₃ and a bismuth borate.", "electronic_dielectric_constant": 3.95, "static_dielectric_constant": 14.8, "mean_born_charges_e": {"Mg": 2.14, "O": -2.13, "Sn": 3.97, "Zn": 2.2, "Zr": 4.85}}, "notes_on_the_results": {"remarks": ["1 of the 6 melts showed Bragg peaks at first, and ended amorphous only when cooled again, faster."]}, "run_times": ["r²SCAN+rVV10 relaxation, perturbation theory with a field and Allen–Feldman sums in our DFT code, 6 runs (97 to 102 atoms): 533 to 702 s each on 16 vCPUs (AMD EPYC)."]}